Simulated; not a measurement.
{"formula": "TaW2", "space_group": "I4/mmm", "property": "orbital make-up of the electronic states", "method": {"name": "r²SCAN, with Löwdin's projections of the states", "program": "our DFT code", "known_error": "In our tests on 61 crystals, our DFT code and VASP agreed within 0.05 eV on a centre and 1 point on a share nine times in ten, but another choice of orbitals often changes a share by 10 to 60% of itself, and typically moves a centre by 0.1 eV, or by 0.3 for an early metal's d and 0.7 for a metal's p."}, "notes": ["Our DFT code projects the states on free atoms' orbitals, made orthogonal by Löwdin's method, and our own script averages over energy, so counts and shares are approximate.", "A shell's centre is the mean energy of the middle 80% of its filled states, over all its element's atoms, and its marks are the means around their 10% and 90% points. Its count includes its share of the bonds, so a formally empty shell has one too.", "Energies are from the Fermi level, and states are counted down to −17 eV. A shell may have gaps between its marks, so its centre is a mean and needn't be a level. Weight in a distant band can pull a mark far out, and the centre too.", "Densities of states are of both spins, and are converged to about 5%, except beside narrow peaks and in dips. Those at the Fermi level are averaged over about 0.1 eV, so beside a steep edge they take in its tail.", "The rest of the states lies in shells that aren't named, such as most elements' outer s, or in no orbital, as between the atoms. Most metals' empty p shells aren't projected on, so their neighbours' counts and shares take in part of that weight.", "These states are calculated without spin–orbit coupling, which would split Ta 5d and W 5d."], "structure": {"cell": {"a": 3.199, "c": 9.661}, "sites": [["Ta", "2a", 0, 0, 0], ["W", "4e", 0, 0, 0.3293]], "relaxed_in": "r²SCAN", "starting_structure": "a calculated one from the Open Quantum Materials Database"}, "values": {"filled_shells": {"Ta 5d": {"electrons_per_atom": 4.0, "centre_eV": -2.35, "lower_mark_eV": -4.7, "upper_mark_eV": -0.7}, "W 5d": {"electrons_per_atom": 5.0, "centre_eV": -2.43, "lower_mark_eV": -4.6, "upper_mark_eV": -0.7}}, "states_at_the_fermi_level_per_eV_per_atom": 0.38, "mean_states_per_eV_per_atom_in_ranges_from_the_fermi_level": {"−1.5 to 0 eV": 1.08, "−0.3 to 0 eV": 0.51, "0 to 0.3 eV": 0.31, "0 to 1.5 eV": 0.38}, "shares_at_the_fermi_level_percent": {"W 5d": 46, "Ta 5d": 29, "the rest": 26}, "states_at_the_fermi_level_per_eV_per_atom_of_its_element": {"Ta 5d": 0.33, "W 5d": 0.26}}, "ground_state": {"method": "r²SCAN", "program": "our DFT code", "energy_above_hull_meV_per_atom": 0, "magnetic_order": "none"}, "notes_on_the_results": {"notes": ["Within 1.5 eV of the Fermi level the density of states, per eV and atom and averaged over about 0.1 eV, is highest (1.60) at −1.10 eV. It stays above half of that from −2.78 to −0.43 eV. Within 1.5 eV of the Fermi level it is lowest (0.27) at +0.35 eV."]}, "run_times": {"this_property": ["Our DFT code, r²SCAN single point with density of states (3 atoms, 12×12×12 k-mesh, 22×22×22 k-mesh for the density of states): 19 s on 4 vCPUs (AMD EPYC)."]}}